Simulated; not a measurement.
{"formula": "Cu5AgAu4", "space_group": "P4/mmm", "property": "relaxed structure and formation energy", "method": {"name": "r²SCAN", "program": "our DFT code", "known_error": "On alloys and other crystals with few anions or none in our tests, it missed measured formation enthalpies by 0.05 eV per atom and volumes by 1.5% on average. Its competing phases and elements may have used any of our builds. Put on one zero, their energies agreed within 0.13 meV per atom in nine of ten, but about one magnetic run in fifty ended in another state."}, "notes": ["The values with spin–orbit coupling rest on a further run, with no atom moved. All the others leave it out. In our tests on six compounds, our DFT code and VASP differed by 0.01 eV per atom on average in the coupling's effect on the formation energy.", "The hull is built from a list of measured and predicted phases of these elements, in the same method. Most of those were relaxed by a learned potential and then loosely by DFT, which in a few left the potential's cell as it was.", "In our tests the cohesive energies of 22 transition metals missed by 0.4 eV per atom on average, and a compound carries its elements' errors in proportion.", "The states at the Fermi level are averaged over about 0.1 eV.", "A label such as Cu1 counts that element's sites, in the structure's order.", "The formation energy is relative to fcc Cu, fcc Ag and fcc Au.", "Our list of phases has no other structure of this formula, so none was compared."], "values": {"formation_energy_eV_per_atom": -0.02, "energy_above_hull_meV_per_atom": 35, "cohesive_energy_eV_per_atom": 3.62, "band_gap_eV": 0.0, "states_at_fermi_level_per_eV_per_atom": 0.28, "unenhanced_sommerfeld_coefficient_mJ_per_K2_per_mol_of_atoms": 0.66, "density_g_per_cm3": 13.89, "volume_Å3_per_atom": 14.51, "magnetic_order": "none", "formation_energy_with_spin_orbit_eV_per_atom": -0.031, "band_gap_with_spin_orbit_eV": 0.0, "states_at_fermi_level_with_spin_orbit_per_eV_per_atom": 0.29, "dimensions_of_bonding": 3, "is_polar": false, "nearest_neighbours_Å": {"Cu–Au": 2.68, "Cu–Ag": 2.69}, "neighbours": {"Cu1": "8 Au at 2.69 Å and 4 Cu at 2.85 Å [cuboctahedron]", "Cu2": "8 Au at 2.69 Å and 4 Cu at 2.85 Å [cuboctahedron]", "Cu3": "4 Au at 2.68 Å, 4 Ag at 2.69 Å and 4 Cu at 2.85 Å [cuboctahedron]", "Ag": "8 Cu at 2.69 Å and 4 Ag at 2.85 Å [cuboctahedron]", "Au1": "8 Cu at 2.69 Å and 4 Au at 2.85 Å [cuboctahedron]", "Au2": "8 Cu (4 at 2.68 and 4 at 2.69 Å) and 4 Au at 2.85 Å [cuboctahedron]"}, "shortest_distances_of_other_pairs_Å": {"Ag–Au": 3.56}, "lowest_mixture_of_other_formulas": [{"formula": "Cu4AgAu5", "space_group": "P4/mmm", "share_of_atoms": 0.5, "formation_energy_eV_per_atom": -0.061, "structure_is_from": "Alexandria"}, {"formula": "Cu3Au", "space_group": "Pm-3m", "share_of_atoms": 0.4, "formation_energy_eV_per_atom": -0.041, "structure_is_from": "the Materials Project"}, {"formula": "AgAu", "space_group": "P4/mmm", "share_of_atoms": 0.1, "formation_energy_eV_per_atom": -0.079, "structure_is_by_analogy": true}], "energy_above_that_mixture_meV_per_atom": 35}, "structure": {"cell": {"a": 2.853, "c": 17.821}, "sites": [["Cu", "1a", 0, 0, 0], ["Cu", "2g", 0, 0, 0.2002], ["Cu", "2g", 0, 0, 0.3998], ["Ag", "1d", 0.5, 0.5, 0.5], ["Au", "2h", 0.5, 0.5, 0.1001], ["Au", "2h", 0.5, 0.5, 0.3005]], "relaxed_in": "r²SCAN", "before_relaxation": {"source": "a calculated one from the Alexandria database", "space_group": "P4/mmm", "cell": {"a": 2.995, "c": 16.805}, "sites": [["Cu", "1a", 0, 0, 0], ["Cu", "2g", 0, 0, 0.2002], ["Cu", "2g", 0, 0, 0.3991], ["Ag", "1d", 0.5, 0.5, 0.5], ["Au", "2h", 0.5, 0.5, 0.1003], ["Au", "2h", 0.5, 0.5, 0.3006]]}}, "notes_on_the_results": {"notes": ["DFT reaches this structure both by itself and after a learned potential has taken the relaxation's first steps. No distortion of lower symmetry was looked for, except any that an order of spins or orbitals brings, so the crystal may be unstable against one.", "No lower state came from starting with parallel spins."]}, "run_times": {"relaxation_and_ground_state": ["The learned potential PET-MAD, first guess at the structure, which DFT may not use (10 atoms): 17 s on 4 vCPUs (AMD EPYC).", "Our DFT code, r²SCAN single point, 6 runs (10 atoms): from 9 s (64 k-points, spin-polarised) to 27 s (242 k-points, spin-polarised, light settings) on 4 vCPUs, summing to 91 s.", "Our DFT code, r²SCAN relaxation, 2 runs (10 atoms, 5 steps): 7 s (324 k-points) and 9 s (576 k-points) on 16 vCPUs.", "Our DFT code, r²SCAN relaxation (10 atoms, 98 k-points, 7 steps): 15 s on 4 vCPUs (AMD EPYC).", "Our DFT code, r²SCAN single point with band energies (10 atoms, 392 k-points, bands at 175 k-points): 8 s on 16 vCPUs (AMD EPYC).", "Our DFT code, r²SCAN single point with density of states (10 atoms, 162 k-points, 1,296-point k-mesh for the density of states): 20 s on 4 vCPUs (AMD EPYC).", "Our DFT code, r²SCAN+SOC single point with density of states (10 atoms, 162 k-points, 1,296-point k-mesh for the density of states): 19 s on 16 vCPUs (AMD EPYC).", "Together these used 21 vCPU-minutes."]}}